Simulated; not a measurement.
{"formula": "CdGaBrCl4", "space_group": "C2/m", "property": "band gap", "method": {"name": "HSE06, without phonons or spin–orbit coupling, but for the values that name the coupling", "program": "dft"}, "notes": ["Coordinates of k are in the reciprocal axes of the conventional cell."], "structure": {"cell": {"a": 14.489, "b": 7.182, "c": 9.155, "beta": 94.97}, "sites": [["Cd", "4i", 0.1052, 0, 0.0966], ["Ga", "4i", 0.3615, 0, 0.7192], ["Br", "4i", 0.0597, 0, 0.8131], ["Cl", "4i", 0.3287, 0, 0.4892], ["Cl", "4i", 0.5027, 0, 0.8051], ["Cl", "8j", 0.2138, 0.2606, 0.1812]], "relaxed_in": "r²SCAN+rVV10", "starting_structure": "a calculated one from the Alexandria database"}, "values": {"band_gap_eV": 4.26, "gap_type": "indirect", "valence_top_at": "zone-boundary point k = (1, 0, 0)", "conduction_bottom_at": "Γ", "least_direct_gap_eV": 4.35, "least_direct_gap_at": "Γ", "band_gap_with_spin_orbit_eV": 4.25}, "ground_state": {"method": "r²SCAN+rVV10", "program": "dft", "energy_above_hull_meV_per_atom": 94, "band_gap_eV": 3.43, "magnetic_order": "none"}, "notes_on_the_results": {"notes": ["The gap with spin–orbit coupling is HSE06's, less the 0.01 eV that the coupling takes from the gap in r²SCAN on this structure."], "on_the_method": {"known_error": "In our tests on ten ionic halides to which it gave 4 to 6 eV, HSE06 was 1.1 to 2.6 eV narrower than the measured band gap."}}, "run_times": {"this_property": ["HSE06 single point with band energies (14 atoms, 18 k-points, bands at 5 k-points): 32 s on 16 vCPUs (Intel Xeon).", "r²SCAN single point (14 atoms, 24 k-points): 17 s on 4 vCPUs (AMD EPYC).", "r²SCAN single point (14 atoms, 96 k-points): 14 s on 16 vCPUs (Intel Xeon).", "r²SCAN single point with band energies, 2 runs (14 atoms, 24 k-points): 11 s (bands at 27 k-points) and 18 s (bands at 64 k-points) on 16 vCPUs (Intel Xeon).", "r²SCAN+SOC single point with band energies (14 atoms, 24 k-points, with a search for the band edges over many further k-points): 30 s on 16 vCPUs (Intel Xeon).", "Together these used 29 vCPU-minutes.", "Of these, the runs added for a study of the band edges with spin–orbit coupling (methods run: r²SCAN, r²SCAN+SOC) used 21 vCPU-minutes.", "A calculation may also rest on runs that weren't added for it."]}}